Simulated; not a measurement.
{"formula": "La3Rh2Sn4", "space_group": "C2/m", "property": "relaxed structure and formation energy", "method": {"name": "r²SCAN", "program": "dft", "known_error": "On alloys and other crystals with few anions or none in our tests, it missed measured formation enthalpies by 0.05 eV per atom and volumes by 1.5% on average. Its competing phases and elements may have used any of our builds. Put on one zero, their energies agreed within 0.13 meV per atom in nine of ten, but about one magnetic run in fifty ended in another state."}, "notes": ["A learned potential took the relaxation's first steps, and DFT finished it. No distortion of lower symmetry was looked for, except any that an order of spins or orbitals brings, so the crystal may be unstable against one.", "The values with spin–orbit coupling rest on a further run, with no atom moved. All the others leave it out.", "The hull is built from a list of measured and predicted phases of these elements, in the same method. Most of those were relaxed by a learned potential and then loosely by DFT, which in a few left the potential's cell as it was.", "In our tests the cohesive energies of 22 transition metals missed by 0.4 eV per atom on average, and a compound carries its elements' errors in proportion.", "The states at the Fermi level are averaged over about 0.1 eV.", "A label such as La1 counts that element's sites, in the structure's order.", "The formation energy is relative to double hcp La, fcc Rh and grey Sn.", "Our list of phases has no other structure of this formula, so none was compared.", "r²SCAN puts grey tin, the reference for Sn, about 0.1 eV per atom too far below white tin, the metal (against the real difference in Mehl et al., arXiv:2010.07168). So a metal's formation energy can be about 0.1 eV too high for each Sn atom, as our fit to measured intermetallics also finds, with a wide scatter. That changes its energy above the hull only where elemental Sn is a competing phase."], "structure": {"cell": {"a": 11.863, "b": 4.639, "c": 8.948, "beta": 106.4}, "sites": [["La", "2a", 0, 0, 0], ["La", "4i", 0.3731, 0, 0.3139], ["Rh", "4i", 0.3003, 0, 0.6197], ["Sn", "4i", 0.0958, 0, 0.3935], ["Sn", "4i", 0.2925, 0, 0.9194]], "relaxed_in": "r²SCAN", "before_relaxation": {"source": "a calculated one from the Alexandria database", "space_group": "C2/m", "cell": {"a": 11.757, "b": 4.684, "c": 8.956, "beta": 106.23}, "sites": [["La", "2a", 0, 0, 0], ["La", "4i", 0.3718, 0, 0.3125], ["Rh", "4i", 0.3021, 0, 0.6185], ["Sn", "4i", 0.0921, 0, 0.393], ["Sn", "4i", 0.2923, 0, 0.9191]]}}, "values": {"formation_energy_eV_per_atom": -0.862, "energy_above_hull_meV_per_atom": 30, "cohesive_energy_eV_per_atom": 4.83, "band_gap_eV": 0.0, "states_at_fermi_level_per_eV_per_atom": 0.6, "unenhanced_sommerfeld_coefficient_mJ_per_K2_per_mol_of_atoms": 1.41, "density_g_per_cm3": 7.72, "volume_Å3_per_atom": 26.24, "magnetic_order": "none", "formation_energy_with_spin_orbit_eV_per_atom": -0.863, "band_gap_with_spin_orbit_eV": 0.0, "states_at_fermi_level_with_spin_orbit_per_eV_per_atom": 0.6, "dimensions_of_bonding": 3, "is_polar": false, "nearest_neighbours_Å": {"Rh–Sn": 2.64, "La–Rh": 3.09, "La–Sn": 3.31}, "neighbours": {"La1": "8 Sn (4 at 3.31, 2 at 3.38 and 2 at 3.74 Å)", "La2": "4 Rh (1 at 3.09, 2 at 3.26 and 1 at 3.75 Å), 8 Sn at 3.36 to 3.56 Å and 1 La at 3.81 Å", "Rh": "4 Sn (2 at 2.64, 1 at 2.69 and 1 at 2.71 Å), 4 La (1 at 3.09, 2 at 3.26 and 1 at 3.75 Å) and 2 Rh at 3.15 Å", "Sn1": "3 Rh (2 at 2.64 and 1 at 2.69 Å), 1 Sn at 3.35 Å and 6 La (1 at 3.38, 4 at 3.44 and 1 at 3.56 Å)", "Sn2": "1 Rh at 2.71 Å, 2 Sn at 3.05 Å and 6 La at 3.31 to 3.74 Å"}, "lowest_mixture_of_other_formulas": [{"formula": "LaRhSn2", "space_group": "Cmcm", "share_of_atoms": 0.444, "formation_energy_eV_per_atom": -0.844, "structure_is_from": "the Materials Project"}, {"formula": "LaRhSn", "space_group": "P-62m", "share_of_atoms": 0.333, "formation_energy_eV_per_atom": -0.937, "structure_is_from": "the Materials Project"}, {"formula": "LaSn", "space_group": "Cmcm", "share_of_atoms": 0.222, "formation_energy_eV_per_atom": -0.919, "structure_is_from": "the Materials Project"}], "energy_above_that_mixture_meV_per_atom": 30}, "notes_on_the_results": {"notes": ["The relaxed crystal is itself among the listed phases, one from Alexandria.", "No lower state came from starting with parallel or opposed spins."]}, "run_times": {"relaxation_and_ground_state": ["The learned potential PET-MAD, first guess at the structure, which DFT may not use (9 atoms): 13 s on 4 vCPUs (AMD EPYC).", "r²SCAN single point, 4 runs (9 atoms): from 13 s (160 k-points, light settings) to 16 s (162 k-points, light settings) on 4 vCPUs (AMD EPYC), summing to 59 s.", "r²SCAN single point, 9 runs: from 8 s (9 atoms, 162 k-points, spin-polarised, light settings) to 27 s (18 atoms, 96 k-points, spin-polarised, light settings) on 16 vCPUs (AMD EPYC), summing to 2.2 min.", "r²SCAN relaxation (9 atoms, 192 k-points, 6 steps): 17 s on 16 vCPUs (AMD EPYC).", "r²SCAN single point with band energies (9 atoms, 200 k-points, bands at 282 k-points): 16 s on 16 vCPUs (AMD EPYC).", "r²SCAN single point with density of states (9 atoms, 100 k-points, 800-point k-mesh for the density of states): 16 s on 16 vCPUs (AMD EPYC).", "r²SCAN+SOC single point with density of states (9 atoms, 100 k-points, 800-point k-mesh for the density of states): 52 s on 16 vCPUs (AMD EPYC).", "Together these used 67 vCPU-minutes."]}}